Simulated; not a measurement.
{"material": "amorphous SiO₂/largely crystalline HfO₂ with an oxide layer of 50% Pm and 50% Zr, at 3.6×10¹⁴ cations/cm²", "family": "thinner and thicker dipole layers between amorphous silica and largely crystalline hafnia", "design": {"dopant": "Pm", "codopant": "Zr", "share": 50, "cations": 4}, "added_cations_1e14_per_cm2": {"Pm": 1.81, "Zr": 1.81}, "method": "Learned potentials made this structure. NEP89 quenched the two films, and PET-MAD relaxed them, and then, with every mass set to 25 u, melted the middle of the stack at 5000 K, held it at 3200 K for 4.5 ps, cooled it to 1400 K in 9 ps and then to 100 K, and relaxed it. r²SCAN in our DFT code at 500 eV (PAW, Γ point, dipole correction) then relaxed it for up to 12 steps, towards 0.12 eV/Å. Atoms tagged 0 stayed where the potentials put them, and those tagged 2 moved as one body. The undoped stacks' and crystalline oxides' values were calculated beforehand in our DFT code, with the same PAW files. A threshold shift is the vacuum step of a blank, which is the same stack with a layer of HfO₂, less this stack's. The learned potential is poor for open 4f shells, so it melted La in place of Pm, and only the DFT relaxation tells the two apart. There Pm is trivalent, with its 4f electrons held in the core, so their levels are left out of the gap. The blank's layer has as many cations as this one. What HSE06 adds to the blank is taken from a blank with eight. No cell was tested for whether bonds still join the silica to the hafnia.", "check_against_measurements": "At this dose the method failed its check. With La, Al and Y, mean shifts from the blank were 0.165 V off, where predicting no shift gives 0.166, though the three came out in the measured order. From the stack with no layer, which wasn't the check's zero, they were 0.05 V off. The measured values were interpolated or scaled from other doses, and the other elements and quantities are unchecked at this one. No measured shift was compared for Pm. No measured shift was compared for Zr.", "limits": "There is no silicon channel, gate metal or fixed charge, and the layer was put at the interface by hand. The potentials have no explicit long-range electrostatics. PET-MAD's energies favour large dipoles more than r²SCAN's do, so it probably exaggerates differences between layers. The slab's free faces can set its gap. The melt's height is fixed by an assumed volume for each oxide, which the added thickness mostly repeats.", "note": "This is one small glass. Its step scatters from glass to glass by 0.6 to 1.2 V, depending on the layer, so only the mean of many is a prediction. A state's shares are as our DFT code divides it among the atoms, and another division would give other shares.", "caution": "Some of these results are doubtful; see the notes after them.", "zero_of_the_shifts": "The blank only adds HfO₂ to HfO₂, which should shift nothing, yet its vacuum step lies 0.21 ± 0.05 V from that of the stack with no layer, for an unknown cause. So the zero of these shifts is unsure by about that much, and those from the blank were mostly more negative than the measured ones.", "threshold_shift_of_all_cells_V": {"mean": -0.258, "standard_error": 0.069, "cells": 127, "mean_from_the_stack_with_no_layer": -0.045}, "r2SCAN": {"vacuum_step_hafnia_less_silica_eV": -1.95, "slab_gap_eV": 3.877, "highest_filled_state_shares": {"Si": 0.01, "O": 0.95, "Hf": 0.02, "Zr": 0.0, "Pm": 0.02}, "lowest_empty_state_shares": {"Si": 0.0, "O": 0.39, "Hf": 0.61, "Zr": 0.0, "Pm": 0.0}, "threshold_shift_V": 0.015, "largest_force_left_eV_per_angstrom": 0.101, "dopants": {"Pm": {"effective_coordination_number": 4.67, "oxygen_bond_angstrom": 2.348, "share_of_its_oxygens_on_Si": 0.4, "share_of_its_oxygens_on_Hf": 0.7}, "Zr": {"effective_coordination_number": 4.94, "oxygen_bond_angstrom": 2.084, "share_of_its_oxygens_on_Si": 0.45, "share_of_its_oxygens_on_Hf": 0.64}}, "Si_O_Si_bridges": 43, "oxygens_on_one_Si": 10, "O_O_bonds": 0}, "structure_from_the_learned_potentials": {"cell_angstrom": [10.5, 10.5, 28.0], "elements": "Si O O O O Si Si O O O Si O Si O O Si Si O Si Si O O O O O O O Si O O Si O O O O O O O Si O Si Si O O Si O Si O O O O Si O O O O Si O O O Si O O Si O O Si O O Si Si Si O Hf Hf O O O O O O O O Hf O Hf O O O O O Hf O Hf O Hf O O O O O Hf Hf O O Hf Hf O O O O O Hf Hf O O O O Hf Hf O O O O Hf Hf O O O O Hf Hf O O Hf Hf O Hf Hf O O O Hf O O O Zr O O Pm Pm O O O Zr", "tags": "00000101101101110010101010110010110000110110010101101101111000011010010022122212111111222121212112212111221211122211112212211211122222211221221111111111111", "positions_angstrom": [[2.89, 8.423, 5.873], [7.888, 6.806, 6.221], [8.286, 2.009, 7.199], [9.665, 8.575, 5.725], [4.387, 8.602, 5.297], [8.015, 2.708, 11.232], [6.776, 9.222, 8.754], [3.993, 2.068, 10.299], [0.233, 4.196, 12.878], [8.072, 8.752, 7.89], [9.884, 9.418, 12.589], [8.422, 4.044, 10.394], [1.938, 3.24, 6.94], [6.529, 0.17, 9.594], [1.864, 9.678, 14.789], [7.656, 4.803, 9.221], [1.843, 8.073, 8.414], [3.144, 2.26, 6.46], [9.421, 3.673, 13.741], [1.388, 6.0, 6.415], [6.009, 9.045, 13.334], [4.971, 0.527, 5.708], [9.708, 0.0, 13.796], [1.742, 9.541, 5.516], [8.756, 4.927, 14.473], [8.966, 5.626, 8.409], [6.471, 5.744, 9.69], [1.122, 8.213, 14.696], [0.643, 9.047, 7.873], [0.4, 2.81, 6.636], [10.475, 0.958, 10.311], [2.182, 4.626, 6.177], [4.258, 6.738, 10.748], [8.199, 3.067, 12.79], [7.006, 9.18, 5.462], [5.868, 2.868, 6.152], [1.496, 6.551, 7.946], [10.315, 5.756, 6.117], [2.874, 7.434, 11.336], [6.362, 8.218, 9.916], [8.16, 8.385, 6.296], [7.18, 7.984, 12.969], [6.474, 2.296, 10.863], [10.125, 0.452, 6.245], [8.85, 5.644, 6.786], [1.435, 1.615, 10.498], [0.329, 9.528, 6.335], [2.158, 8.119, 10.0], [4.987, 1.571, 8.211], [9.123, 1.603, 10.912], [1.881, 6.264, 11.908], [9.874, 1.693, 7.217], [10.486, 10.034, 11.162], [3.335, 8.476, 12.484], [2.157, 7.042, 5.437], [6.593, 6.766, 12.068], [5.85, 6.88, 10.628], [2.355, 3.887, 11.201], [0.278, 8.222, 13.288], [5.635, 9.435, 7.627], [4.702, 1.822, 6.619], [6.578, 3.609, 8.513], [3.113, 8.473, 7.49], [1.745, 4.727, 12.465], [8.397, 8.812, 12.247], [1.97, 3.516, 8.525], [2.481, 2.772, 10.037], [10.328, 1.296, 8.702], [8.047, 4.34, 6.322], [5.519, 1.522, 9.736], [7.188, 3.207, 7.044], [5.518, 9.542, 6.014], [3.458, 2.185, 20.875], [10.457, 0.715, 22.268], [3.636, 5.667, 15.324], [6.953, 2.185, 20.879], [5.202, 4.672, 22.645], [5.208, 7.114, 22.696], [5.135, 8.859, 19.038], [5.209, 9.922, 22.641], [7.028, 1.32, 16.714], [2.701, 4.59, 13.792], [9.308, 8.835, 18.759], [3.312, 9.768, 18.446], [1.852, 1.807, 13.565], [0.124, 7.5, 17.974], [10.454, 4.713, 20.688], [10.452, 7.436, 20.882], [10.463, 9.964, 20.684], [4.644, 0.865, 18.299], [1.71, 9.919, 22.639], [5.366, 7.673, 17.306], [3.455, 4.714, 20.689], [3.604, 5.166, 18.609], [10.455, 2.188, 20.882], [7.324, 5.184, 18.467], [1.532, 8.735, 18.921], [3.456, 7.434, 20.885], [8.703, 4.672, 22.643], [3.373, 4.113, 16.802], [6.96, 7.432, 20.876], [3.182, 2.298, 17.917], [0.131, 4.479, 18.615], [1.436, 6.006, 18.442], [1.71, 1.861, 22.691], [3.458, 0.715, 22.266], [4.024, 8.946, 14.362], [8.702, 7.117, 22.703], [6.752, 9.28, 17.01], [2.533, 1.656, 16.134], [9.243, 6.039, 18.379], [3.462, 9.959, 20.684], [6.956, 5.966, 22.272], [8.704, 3.302, 21.17], [4.768, 3.473, 18.951], [3.869, 9.104, 16.69], [7.061, 6.578, 16.957], [8.692, 3.58, 19.028], [6.954, 0.717, 22.27], [8.705, 8.552, 21.167], [1.876, 0.784, 18.595], [1.703, 4.669, 22.644], [8.71, 9.925, 22.636], [5.458, 6.086, 18.802], [8.747, 2.425, 17.098], [1.705, 8.55, 21.167], [8.543, 1.01, 18.781], [3.632, 6.581, 17.176], [5.05, 7.267, 15.175], [5.203, 1.866, 22.698], [5.205, 3.304, 21.17], [5.208, 8.55, 21.169], [1.699, 7.111, 22.697], [6.956, 9.962, 20.687], [10.451, 5.965, 22.273], [6.619, 0.175, 18.365], [1.932, 3.506, 19.085], [1.706, 3.303, 21.168], [3.453, 5.964, 22.275], [10.045, 0.614, 16.739], [8.704, 1.865, 22.697], [6.957, 4.71, 20.688], [10.344, 0.086, 18.643], [7.486, 4.079, 16.809], [0.252, 7.911, 16.057], [7.714, 7.441, 14.381], [7.068, 5.638, 15.174], [0.037, 3.304, 17.12], [5.33, 4.667, 14.793], [7.275, 10.321, 14.942], [3.843, 2.346, 14.301], [9.636, 2.492, 14.862], [2.416, 7.225, 14.7], [4.825, 0.278, 14.628], [0.791, 1.04, 14.951]]}, "structure_after_r2SCAN": {"cell_angstrom": [10.5, 10.5, 28.0], "elements": "Si O O O O Si Si O O O Si O Si O O Si Si O Si Si O O O O O O O Si O O Si O O O O O O O Si O Si Si O O Si O Si O O O O Si O O O O Si O O O Si O O Si O O Si O O Si Si Si O Hf Hf O O O O O O O O Hf O Hf O O O O O Hf O Hf O Hf O O O O O Hf Hf O O Hf Hf O O O O O Hf Hf O O O O Hf Hf O O O O Hf Hf O O O O Hf Hf O O Hf Hf O Hf Hf O O O Hf O O O Zr O O Pm Pm O O O Zr", "tags": "00000101101101110010101010110010110000110110010101101101111000011010010022122212111111222121212112212111221211122211112212211211122222211221221111111111111", "positions_angstrom": [[2.89, 8.423, 5.873], [7.888, 6.806, 6.221], [8.286, 2.009, 7.199], [9.665, 8.575, 5.725], [4.387, 8.602, 5.297], [8.025, 2.652, 11.122], [6.776, 9.222, 8.754], [3.962, 2.048, 10.296], [0.272, 4.395, 12.536], [8.072, 8.752, 7.89], [9.969, 9.601, 12.381], [8.583, 3.844, 10.179], [1.938, 3.24, 6.94], [6.468, 0.127, 9.634], [1.991, 10.065, 14.423], [7.706, 4.753, 9.212], [1.843, 8.073, 8.414], [3.144, 2.26, 6.46], [9.446, 3.978, 13.406], [1.388, 6.0, 6.415], [6.161, 9.473, 12.986], [4.971, 0.527, 5.708], [9.764, 0.256, 13.526], [1.742, 9.541, 5.516], [8.796, 5.318, 13.979], [8.966, 5.626, 8.409], [6.604, 5.608, 9.97], [1.256, 8.59, 14.444], [0.643, 9.047, 7.873], [0.4, 2.81, 6.636], [10.505, 1.045, 10.284], [2.182, 4.626, 6.177], [4.337, 6.759, 10.777], [8.192, 3.21, 12.624], [7.006, 9.18, 5.462], [5.868, 2.868, 6.152], [1.496, 6.551, 7.946], [10.315, 5.756, 6.117], [2.978, 7.582, 11.255], [6.438, 8.122, 9.849], [8.16, 8.385, 6.296], [7.3, 8.357, 12.747], [6.462, 2.296, 10.816], [10.125, 0.452, 6.245], [8.85, 5.644, 6.786], [1.351, 1.872, 10.554], [0.329, 9.528, 6.335], [2.243, 8.222, 9.945], [4.987, 1.571, 8.211], [9.074, 1.463, 10.929], [1.916, 6.476, 11.798], [9.874, 1.693, 7.217], [10.703, 10.104, 11.006], [3.474, 8.728, 12.267], [2.157, 7.042, 5.437], [6.648, 6.968, 12.162], [5.932, 6.867, 10.691], [2.542, 4.098, 11.081], [0.353, 8.442, 13.103], [5.635, 9.435, 7.627], [4.702, 1.822, 6.619], [6.578, 3.609, 8.513], [3.113, 8.473, 7.49], [1.81, 4.928, 12.285], [8.524, 9.001, 11.892], [1.97, 3.516, 8.525], [2.506, 2.87, 10.029], [10.328, 1.296, 8.702], [8.047, 4.34, 6.322], [5.475, 1.487, 9.744], [7.188, 3.207, 7.044], [5.518, 9.542, 6.014], [3.64, 2.753, 20.454], [10.639, 1.282, 21.847], [3.754, 6.081, 14.986], [7.135, 2.752, 20.458], [5.384, 5.24, 22.224], [5.39, 7.681, 22.275], [5.308, 9.391, 18.61], [5.391, 10.489, 22.22], [7.228, 1.757, 16.253], [2.716, 4.86, 13.645], [9.424, 9.378, 18.445], [3.492, 10.287, 18.016], [2.029, 2.18, 13.232], [0.238, 8.011, 17.696], [10.636, 5.28, 20.267], [10.634, 8.004, 20.462], [10.644, 10.531, 20.263], [4.836, 1.377, 17.861], [1.892, 10.486, 22.218], [5.547, 8.138, 16.913], [3.636, 5.281, 20.268], [3.762, 5.694, 18.223], [10.637, 2.755, 20.461], [7.446, 5.639, 18.039], [1.702, 9.282, 18.526], [3.637, 8.001, 20.464], [8.885, 5.24, 22.222], [3.532, 4.595, 16.454], [7.142, 8.0, 20.456], [3.355, 2.809, 17.548], [0.277, 4.983, 18.191], [1.574, 6.522, 18.053], [1.891, 2.428, 22.27], [3.64, 1.282, 21.845], [4.208, 9.405, 14.047], [8.883, 7.684, 22.282], [6.924, 9.733, 16.577], [2.736, 2.094, 15.772], [9.363, 6.534, 17.978], [3.643, 10.526, 20.263], [7.138, 6.534, 21.851], [8.886, 3.87, 20.749], [4.991, 4.018, 18.555], [4.048, 9.594, 16.26], [7.174, 6.986, 16.534], [8.854, 4.095, 18.607], [7.136, 1.284, 21.85], [8.887, 9.12, 20.746], [2.063, 1.313, 18.216], [1.885, 5.236, 22.223], [8.891, 10.493, 22.215], [5.619, 6.622, 18.434], [8.904, 2.911, 16.654], [1.887, 9.117, 20.746], [8.713, 1.536, 18.346], [3.792, 7.085, 16.803], [5.203, 7.673, 14.791], [5.385, 2.433, 22.277], [5.386, 3.872, 20.749], [5.39, 9.118, 20.748], [1.881, 7.679, 22.276], [7.138, 10.53, 20.266], [10.632, 6.532, 21.852], [6.804, 0.657, 17.912], [2.106, 4.049, 18.683], [1.888, 3.87, 20.747], [3.634, 6.532, 21.854], [10.256, 1.036, 16.349], [8.885, 2.433, 22.276], [7.138, 5.278, 20.268], [10.521, 0.625, 18.248], [7.628, 4.53, 16.365], [0.384, 8.415, 15.808], [7.878, 7.994, 14.197], [7.14, 6.079, 14.723], [0.232, 3.738, 16.751], [5.415, 5.043, 14.387], [7.449, 10.719, 14.567], [3.992, 2.777, 14.005], [9.745, 2.873, 14.572], [2.508, 7.584, 14.456], [5.01, 0.759, 14.209], [0.966, 1.41, 14.594]]}, "notes_on_the_results": {"known_limit": "Where our DFT code holds a lanthanide's 4f shell in the core, it uses pslibrary's PAW files with an added f projector. That projector was set by agreement with VASP, so a repeat in VASP isn't wholly independent. "}, "run_times": ["melt and quench of 2 cells with the learned potential PET-MAD, 64 runs (155 atoms): 2,363 to 4,359 s each on 4 vCPUs (AMD EPYC, Intel Xeon).", "r²SCAN relaxation in our DFT code, 127 runs (155 atoms): 109 to 729 s each on 16 vCPUs (AMD EPYC, Intel Xeon).", "HSE06 single point in our DFT code, 4 runs (155 atoms): 402 to 594 s each on 16 vCPUs (AMD EPYC)."]}